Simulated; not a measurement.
{"material": "amorphous Si₀.₈Ta₀.₂O₂.₁ on GaSb", "family": "amorphous insulators on silicon, germanium and other cubic channels", "design": {"channel": "GaSb", "host": "Si", "guest": "Ta", "share": 0.2, "nitrogen": 0}, "what": "one cell of amorphous Si₀.₈Ta₀.₂O₂.₁", "formula": "Ta8O84Si32", "method": "Quenched from the melt with the learned potential PET-MAD, which also gave the vibrations, and relaxed with its cell in r²SCAN (our DFT code). The gap with vibrations is from one snapshot, so its difference from the gap at rest is noisy. A gap is at Γ. It passes over one filled level for every 20 anions, and up to as many empty ones that are spread over fewer than ten atoms. The optical permittivity is from r²SCAN in VASP.", "check_against_measurements": {"summary": "This method failed its check, against internal photoemission from one group on 12 channels and photoemission from seven groups on silicon. Between channels, a change in the insulator's conduction edge over the channel's valence edge was 0.68 eV off (root mean square), where 0.5 was allowed and predicting no change gives 0.70. A change of insulator was 0.69 eV off for electrons, against 0.64, and 0.87 for holes, against 0.92. Without silica, both were about twice as far off as predicting no change. Against internal photoemission, the conduction edges of insulators other than silica lay 0.5 eV too low on silicon, on average, and 0.5 eV too high on germanium. Barriers for holes were 0.7 eV too high on average, and Al₂O₃'s and HfO₂'s on silicon 0.9 to 2.3 eV too high. Nine of the alloy channels weren't compared, SiGe among them. The channel's gap, which the barrier for electrons subtracts, is unchecked, as are the density, the permittivity and the bonds.", "properties": {}}, "caveats": ["By our own rule, a cell is partly crystallised if its cations' strongest Bragg peak is over half a perfect crystal's. Glassy ones have 0.15 to 0.4 of it, and some lie between.", "The hybrid's gaps of these glasses can miss those of real films by about 2 eV either way. Silica's is 9.9 eV against a measured 8.9 (Afanas'ev and Stesmans, 2000)."], "quench_ps": 13.8, "partly_crystallised": false, "density_g_cm3": 3.34, "optical_permittivity_zz": 2.48, "gap_ev": {"r2scan": 4.786, "hse06": 6.018, "dielectric_dependent_pbe0": 8.326, "dielectric_dependent_pbe0_with_vibrations": 8.09}, "cations": {"Si": {"anions_around": 4.0, "median_bond_angstrom": 1.622}, "Ta": {"anions_around": 5.25, "median_bond_angstrom": 1.923}}, "largest_force_left_ev_angstrom": 0.035, "structure_from_learned_potential": {"lattice_angstrom": [[12.23, 0.0, 0.0], [0.0, 12.23, 0.0], [0.0, 0.0, 12.23]], "sites_fractional": [["O", 0.8765, 0.7219, 0.8993], ["O", 0.3311, 0.3975, 0.1872], ["O", 0.7987, 0.8549, 0.7577], ["O", 0.0787, 0.5121, 0.4186], ["Si", 0.3416, 0.4707, 0.0766], ["O", 0.0868, 0.8992, 0.4343], ["O", 0.9994, 0.0091, 0.0615], ["Si", 0.7451, 0.8151, 0.6458], ["Si", 0.8679, 0.9935, 0.0628], ["O", 0.8232, 0.7403, 0.5648], ["O", 0.9075, 0.9808, 0.3635], ["O", 0.9295, 0.2316, 0.6421], ["Ta", 0.2192, 0.5251, 0.4787], ["Si", 0.0028, 0.0014, 0.4564], ["O", 0.1186, 0.2934, 0.2261], ["Si", 0.6575, 0.0343, 0.6236], ["O", 0.2111, 0.7756, 0.3004], ["O", 0.3985, 0.3984, 0.9772], ["O", 0.4696, 0.8594, 0.6187], ["Si", 0.2273, 0.9328, 0.8898], ["O", 0.1295, 0.1187, 0.6642], ["O", 0.9278, 0.2559, 0.1225], ["O", 0.4219, 0.1298, 0.6938], ["Si", 0.0101, 0.3439, 0.1733], ["O", 0.0808, 0.109, 0.4508], ["O", 0.801, 0.1084, 0.0539], ["Si", 0.673, 0.3695, 0.2473], ["O", 0.15, 0.6271, 0.5898], ["O", 0.7129, 0.4864, 0.2008], ["O", 0.3405, 0.2225, 0.2921], ["O", 0.719, 0.3272, 0.5885], ["Si", 0.7676, 0.4358, 0.9109], ["Si", 0.1503, 0.1738, 0.5447], ["O", 0.3968, 0.811, 0.4162], ["O", 0.91, 0.3556, 0.4768], ["O", 0.0334, 0.4323, 0.0773], ["Si", 0.9862, 0.333, 0.5824], ["Si", 0.7026, 0.5708, 0.1002], ["O", 0.3718, 0.9991, 0.4943], ["O", 0.0896, 0.2126, 0.8576], ["Si", 0.9047, 0.6218, 0.9788], ["O", 0.5299, 0.9445, 0.9198], ["Ta", 0.1356, 0.5018, 0.7148], ["O", 0.5958, 0.0187, 0.7396], ["O", 0.7773, 0.5063, 0.5492], ["O", 0.0309, 0.6318, 0.0154], ["Ta", 0.4244, 0.1354, 0.5427], ["O", 0.1314, 0.6293, 0.7928], ["Ta", 0.2551, 0.2396, 0.1624], ["O", 0.7615, 0.1084, 0.6542], ["Si", 0.7921, 0.822, 0.8859], ["O", 0.0406, 0.8252, 0.6822], ["Si", 0.0743, 0.1033, 0.7847], ["Si", 0.0969, 0.547, 0.093], ["O", 0.9868, 0.7993, 0.2766], ["O", 0.2778, 0.4038, 0.4065], ["O", 0.5428, 0.362, 0.2578], ["O", 0.4141, 0.7222, 0.228], ["O", 0.4851, 0.7564, 0.8069], ["Si", 0.1257, 0.9947, 0.1017], ["Si", 0.8912, 0.1055, 0.6576], ["O", 0.1648, 0.408, 0.8324], ["O", 0.1991, 0.9191, 0.0199], ["O", 0.8892, 0.5907, 0.3671], ["O", 0.6786, 0.5025, 0.9865], ["Si", 0.701, 0.4432, 0.6532], ["O", 0.8334, 0.9233, 0.1724], ["O", 0.4687, 0.2633, 0.4617], ["O", 0.0015, 0.4407, 0.66], ["O", 0.8799, 0.5068, 0.9151], ["O", 0.106, 0.2991, 0.5434], ["O", 0.2252, 0.5383, 0.0618], ["O", 0.8291, 0.9239, 0.9584], ["Si", 0.1861, 0.2935, 0.8971], ["Si", 0.5317, 0.5623, 0.5268], ["Si", 0.8062, 0.2391, 0.0742], ["O", 0.7183, 0.2739, 0.1678], ["O", 0.4746, 0.4845, 0.4403], ["O", 0.7039, 0.9184, 0.5762], ["O", 0.612, 0.6594, 0.1379], ["O", 0.8219, 0.628, 0.0844], ["O", 0.3806, 0.2062, 0.0699], ["O", 0.7863, 0.7913, 0.3453], ["Si", 0.5117, 0.7485, 0.6773], ["Si", 0.9968, 0.5269, 0.3158], ["O", 0.3359, 0.0067, 0.8655], ["Si", 0.1055, 0.8523, 0.3105], ["Ta", 0.414, 0.351, 0.3491], ["O", 0.5773, 0.0888, 0.5363], ["O", 0.9474, 0.4145, 0.2681], ["O", 0.2772, 0.185, 0.5239], ["O", 0.3042, 0.6231, 0.3988], ["O", 0.9448, 0.0756, 0.7741], ["O", 0.0717, 0.5829, 0.2207], ["O", 0.4739, 0.7672, 0.022], ["O", 0.197, 0.3123, 0.0261], ["O", 0.6296, 0.6323, 0.4567], ["O", 0.2531, 0.4596, 0.6215], ["O", 0.7237, 0.3658, 0.3708], ["O", 0.3054, 0.2453, 0.862], ["Si", 0.3702, 0.8726, 0.5303], ["Si", 0.8769, 0.8752, 0.2873], ["Si", 0.3329, 0.7343, 0.3316], ["O", 0.236, 0.8211, 0.8229], ["Ta", 0.7781, 0.6687, 0.4391], ["O", 0.5034, 0.1974, 0.9009], ["O", 0.1249, 0.001, 0.8451], ["O", 0.7845, 0.3141, 0.9638], ["O", 0.4604, 0.6515, 0.5992], ["O", 0.1868, 0.1095, 0.1172], ["O", 0.9343, 0.0173, 0.568], ["O", 0.2605, 0.8303, 0.5871], ["Si", 0.3996, 0.2664, 0.9551], ["Si", 0.4811, 0.6805, 0.1211], ["O", 0.6434, 0.7343, 0.6702], ["O", 0.7315, 0.4348, 0.7809], ["Si", 0.7828, 0.3825, 0.4843], ["Ta", 0.1643, 0.7595, 0.6938], ["Si", 0.5397, 0.813, 0.9166], ["Ta", 0.4755, 0.0624, 0.8297], ["O", 0.5837, 0.4951, 0.6313], ["O", 0.4319, 0.5647, 0.089], ["O", 0.6695, 0.7815, 0.9189], ["O", 0.1247, 0.9489, 0.2248]]}, "structure_after_r2scan": {"lattice_angstrom": [[12.237, -0.092, 0.143], [-0.092, 12.519, -0.131], [0.143, -0.131, 11.98]], "sites_fractional": [["O", 0.8772, 0.7269, 0.9087], ["O", 0.3333, 0.3989, 0.1846], ["O", 0.8049, 0.8526, 0.7568], ["O", 0.0789, 0.5034, 0.4199], ["Si", 0.3449, 0.469, 0.0722], ["O", 0.0798, 0.8947, 0.4376], ["O", 0.998, 0.0132, 0.0719], ["Si", 0.7485, 0.8188, 0.6429], ["Si", 0.8666, 0.9993, 0.065], ["O", 0.8257, 0.7427, 0.5598], ["O", 0.9054, 0.9777, 0.3666], ["O", 0.9269, 0.2316, 0.6453], ["Ta", 0.2196, 0.5213, 0.4767], ["Si", 0.0012, 0.9984, 0.4588], ["O", 0.1182, 0.3066, 0.2297], ["Si", 0.6576, 0.0315, 0.6194], ["O", 0.2052, 0.7731, 0.2996], ["O", 0.4002, 0.3944, 0.9704], ["O", 0.4683, 0.856, 0.6141], ["Si", 0.2199, 0.9372, 0.8882], ["O", 0.1252, 0.1191, 0.6644], ["O", 0.9346, 0.2591, 0.1182], ["O", 0.4226, 0.122, 0.692], ["Si", 0.0122, 0.3502, 0.1703], ["O", 0.0826, 0.102, 0.4481], ["O", 0.8052, 0.1137, 0.0527], ["Si", 0.6759, 0.3724, 0.2479], ["O", 0.1514, 0.6236, 0.5909], ["O", 0.7104, 0.4926, 0.2126], ["O", 0.3407, 0.2258, 0.2922], ["O", 0.7158, 0.3288, 0.5903], ["Si", 0.7757, 0.4375, 0.9123], ["Si", 0.1503, 0.17, 0.5427], ["O", 0.3908, 0.8063, 0.4135], ["O", 0.9115, 0.3491, 0.4761], ["O", 0.0358, 0.4358, 0.0723], ["Si", 0.9869, 0.3283, 0.5824], ["Si", 0.7045, 0.5704, 0.1071], ["O", 0.3681, 0.9929, 0.4948], ["O", 0.0868, 0.2128, 0.8618], ["Si", 0.9076, 0.6265, 0.9828], ["O", 0.5237, 0.9445, 0.9243], ["Ta", 0.1332, 0.5008, 0.7188], ["O", 0.5933, 0.0115, 0.7372], ["O", 0.782, 0.5027, 0.5506], ["O", 0.0342, 0.6335, 0.0185], ["Ta", 0.4248, 0.1277, 0.5394], ["O", 0.1257, 0.6288, 0.797], ["Ta", 0.2528, 0.2463, 0.1647], ["O", 0.7573, 0.11, 0.6539], ["Si", 0.7956, 0.8245, 0.8881], ["O", 0.0334, 0.817, 0.6816], ["Si", 0.0692, 0.1049, 0.7876], ["Si", 0.1013, 0.5478, 0.0896], ["O", 0.9847, 0.8056, 0.2656], ["O", 0.2806, 0.4003, 0.4094], ["O", 0.5455, 0.3588, 0.2576], ["O", 0.4077, 0.715, 0.223], ["O", 0.4843, 0.7612, 0.8065], ["Si", 0.124, 0.0021, 0.1097], ["Si", 0.887, 0.1087, 0.662], ["O", 0.1617, 0.4067, 0.8338], ["O", 0.1958, 0.9298, 0.0218], ["O", 0.8986, 0.5972, 0.3681], ["O", 0.685, 0.4972, 0.994], ["Si", 0.7021, 0.4446, 0.6549], ["O", 0.8264, 0.9295, 0.1739], ["O", 0.4719, 0.2588, 0.4642], ["O", 0.0027, 0.4358, 0.6605], ["O", 0.884, 0.5146, 0.9136], ["O", 0.1061, 0.2918, 0.5408], ["O", 0.2298, 0.5356, 0.0564], ["O", 0.8322, 0.9287, 0.9578], ["Si", 0.1842, 0.2945, 0.8952], ["Si", 0.5357, 0.56, 0.5303], ["Si", 0.8139, 0.243, 0.069], ["O", 0.724, 0.2833, 0.1617], ["O", 0.475, 0.4808, 0.4463], ["O", 0.7109, 0.9197, 0.5733], ["O", 0.6122, 0.6575, 0.1394], ["O", 0.824, 0.6279, 0.0922], ["O", 0.3738, 0.2071, 0.064], ["O", 0.7846, 0.7897, 0.34], ["Si", 0.512, 0.7511, 0.6741], ["Si", 0.0007, 0.5266, 0.3166], ["O", 0.3316, 0.0056, 0.8604], ["Si", 0.1031, 0.8521, 0.3093], ["Ta", 0.4188, 0.347, 0.3552], ["O", 0.5771, 0.0796, 0.5304], ["O", 0.944, 0.4204, 0.2648], ["O", 0.2785, 0.1785, 0.5227], ["O", 0.2996, 0.619, 0.3915], ["O", 0.9383, 0.0818, 0.7808], ["O", 0.0794, 0.5815, 0.2221], ["O", 0.4771, 0.7645, 0.0232], ["O", 0.1958, 0.3129, 0.0264], ["O", 0.6343, 0.6255, 0.4563], ["O", 0.2509, 0.4602, 0.623], ["O", 0.7266, 0.3625, 0.3709], ["O", 0.3023, 0.2468, 0.8539], ["Si", 0.3666, 0.8692, 0.53], ["Si", 0.874, 0.877, 0.2843], ["Si", 0.3256, 0.7303, 0.3284], ["O", 0.2249, 0.8235, 0.8253], ["Ta", 0.7806, 0.6701, 0.4331], ["O", 0.5009, 0.1953, 0.8949], ["O", 0.1196, 0.0043, 0.8442], ["O", 0.7976, 0.3174, 0.958], ["O", 0.4634, 0.6502, 0.6001], ["O", 0.18, 0.117, 0.1282], ["O", 0.9336, 0.019, 0.5738], ["O", 0.2572, 0.8262, 0.5905], ["Si", 0.3967, 0.2652, 0.9477], ["Si", 0.4825, 0.6757, 0.1176], ["O", 0.6437, 0.7422, 0.6659], ["O", 0.7347, 0.4378, 0.7832], ["Si", 0.7858, 0.3803, 0.4854], ["Ta", 0.1566, 0.7553, 0.6961], ["Si", 0.5402, 0.8164, 0.9176], ["Ta", 0.4743, 0.0578, 0.8307], ["O", 0.5867, 0.4985, 0.6369], ["O", 0.4373, 0.5612, 0.0792], ["O", 0.6701, 0.7892, 0.9186], ["O", 0.1306, 0.9515, 0.2314]]}, "run_times": ["r²SCAN and HSE06 on the channel's crystal in our DFT code (8 atoms): 64 s on 16 vCPUs (AMD EPYC).", "melt, quench and vibrations of the glass with PET-MAD, 6 runs (124 atoms): 1,035 to 2,204 s each on 4 vCPUs (AMD EPYC, Intel Xeon).", "r²SCAN relaxation of the glass in our DFT code, 6 runs (124 atoms): 179 to 843 s each on 16 vCPUs (AMD EPYC).", "levels of the glass in our DFT code, once with HSE06 and twice with dielectric-dependent PBE0, 6 runs (124 atoms): 319 to 1,192 s each on 16 vCPUs (AMD EPYC, Intel Xeon).", "melt and quench of the insulator on the channel with PET-MAD, 10 runs (255 atoms): 961 to 4,937 s each on 16 vCPUs (AMD EPYC, Intel Xeon).", "r²SCAN relaxation of the stack in our DFT code, 10 runs (255 atoms): 377 to 817 s each on 16 vCPUs (AMD EPYC, Intel Xeon)."]}